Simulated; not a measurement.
{"film": "amorphous In–Zn oxide (In:Zn = 2:1)", "defect": "one H in an oxygen vacancy", "method": "Plane-wave PAW DFT in VASP 6.6.1, with the potentials In_d, Ga_d_GW, Zn, O and H, at 450 eV, in a periodic amorphous cell of about 72 metal atoms, made self-consistent at the one k-point (¼, ¼, ¼). Each run begins with a rough one in PBEsol, which in a charged cell gives a BRMIX warning, as it starts from neutral atoms. Every run is a single point at a structure that r²SCAN relaxed in our DFT code, in a cell that a learned potential had quenched. A defect's structure is a minimum from a search about one site. It needn't be the lowest there, nor its charge the stable one. The cell has one defect for about 100 O, and a uniform background cancels any charge. Its O are matched to the perfect film's by the least movement, which also names any vacant site, and a distance from the defect is from the nearest of that site and its H. r²SCAN and LAK are meta-GGAs, and HSE06 is a screened hybrid. A shift is a core electron's binding energy, as XPS sees it, less its element's mean in the perfect cell. An initial-state shift has no hole, and is that of the depth of r²SCAN's 1s level, for the metals too. A shift with the hole comes from the cost in total energy of taking an electron from one atom's O 1s, In 3d, Ga 2p or Zn 2p shell and out of the cell, while the valence electrons relax, without spin, and the atoms and the other core electrons are held. That cost less the 1s level's depth is set against its mean over eight O, or two atoms of that metal, drawn at random from the perfect cell, and the difference is added to the initial-state shift. A defect's cell is aligned with the perfect one on the levels of the half of the atoms that lie furthest from the defect. The atoms described are any hydroxyl's O, the nearest metal to any H on metal and, where electrons are trapped, the nearby metal or pair of metals whose spheres gain most s electrons in r²SCAN. Beside an H, those must also match the metals that hold the electrons in our DFT code. If that leaves no O or no metal, the most changed one is added, which is that within 4 Å whose 1s level the defect moves most, up or down. In, Ga and Zn count as bonded to O within 2.65, 2.35 and 2.5 Å, and to H within 2.45, 2.2 and 2.25, and H to O within 1.3.", "film's_making": "The film is modelled by 8 cubic, periodic and stoichiometric cells of 168 atoms, with no surface and no hydrogen of their own. A learned potential cooled each from a melt, at 30 K/ps from 1,900 to 700 K, at no pressure. Most compositions were cooled more slowly, but those like this one then tend to crystallise. r²SCAN relaxed the cells to zero pressure, though a cube keeps a shear stress of about 1 GPa, and aged them: it put a vacancy (neutral, and +2) or a proton at each O, or a hydride beside each metal atom, relaxed, undid that and relaxed again, and kept any form that was over 0.04 eV lower with no O–O or metal–metal bond. A wider search can still find lower ones. A sputtered or ALD film isn't made so, and its structure may differ.", "known_errors": "An initial-state shift can have the wrong sign beside a defect: in our first 450 or so defects, r²SCAN's hole added 0.4 to 1.0 eV at a hydroxyl, and took 0.3 to 1.0 eV from a metal with trapped electrons, 0.2 ± 0.1 from a hydride's metal and 0.1 ± 0.2 from an O beside a vacancy. Beside a charged defect that was alone, with no free carriers, the shifts would be roughly 0.2 eV higher for each positive charge and lower for each negative one, which can be 100% of them, and that isn't added. The few drawn atoms leave the zero of the shifts with a hole unsure by about 0.04 eV, or 8% of a shift of 0.5 eV. In five defects' cells, a cutoff of 600 eV or four k-points moved r²SCAN's shifts by at most 0.01 eV, or 2% of their mean size. Between gases, such shifts were within about 5% of those of PySCF with all electrons, though each metal had only two or three gases. No larger cell was tried, and no second code has repeated a film.", "lab_check": "Against hydroxyls' measured O 1s shifts in eight crystalline hydroxides and oxyhydroxides, r²SCAN's were 14% (0.16 eV) off on average, mostly too small, which passes our bar of 25%. LAK's and HSE06's were 12% off. In amorphous InGaZnO₄, ZnGa₂O₄ and ZnAl₂O₄, seven separations of O 1s from a metal's line, less the same in that metal's own oxide, were 92% (0.23 eV) off in r²SCAN, which misses that bar, though the sources themselves scatter by 0.1 to 0.3 eV. The shifts of metal–metal bonds in GaSe and InSe had the right sign and were 33% too small, but are too few for a test. No shift at a vacancy or a hydride was checked.", "series": "XPS shifts: single H atoms in oxygen vacancies in amorphous In–Zn oxide (In:Zn = 2:1)", "cell": {"name": "cell 1, site 102", "atoms_with_no_defect": "In48 Zn24 O96", "side_Å": 13.05, "film's_density_g/cm³": 6.48}, "charge": "−1", "hydrogen_is": "H on metal", "metals_about_the_vacant_site_in_the_perfect_film": "In3", "atoms_within_4_Å_of_the_defect_or_described_below,_by_their_numbers_in_this_cell,_xyz_in_Å": "the vacant site: -0.09 -0.54 -0.04; H 167: 0.00 0.00 0.00; In 22: 0.17 0.03 -1.92; In 35: -0.43 0.30 1.95; In 28: -0.40 -2.55 -0.28; O 108: -1.61 -1.33 -1.84; O 155: -1.28 2.03 1.18; O 136: 1.64 1.58 -1.53; O 123: 1.34 -0.85 2.44; O 113: 2.83 -1.12 -0.88; O 104: -1.28 1.45 -2.60; O 103: -2.20 -0.72 2.41; In 6: 1.57 2.84 0.32; O 73: 2.59 1.47 1.46; O 121: -2.08 -3.05 0.85; In 12: 2.68 -1.98 1.12; O 117: 1.02 -0.89 -3.55; Zn 61: 3.43 0.69 -1.29; Zn 58: -3.01 2.21 0.28; In 47: -3.06 0.32 -2.23; O 79: 0.16 1.71 3.48; O 127: -3.88 0.50 -0.26; O 109: 0.14 3.86 -0.76", "about_this_form": ["This form is a minimum in r²SCAN, but not in HSE06. Relaxing it in HSE06 in our DFT code led to another structure, with a move of 0.6 Å and a formation energy about 0.1 eV lower. All values here, HSE06's included, are at r²SCAN's structure.", "In r²SCAN this form's highest filled level lies over the conduction edge or within 0.3 eV of it, so in a larger cell the band may take its electrons.", "Its H is bonded as at charge +1, and metals nearby trap the two further electrons. Except in Ga-rich films with no In, such forms nearly always lie over their site's form at +1 in HSE06, even with the Fermi level at the conduction edge.", "The film doesn't go back once this defect is undone, so its changes include a lasting rearrangement."], "atoms": [{"line": "O 1s of atom 123", "is": "the most changed O within 4 Å", "neighbours_(and_how_many_O_each_metal_has)": "In at 2.13 Å (6 O), In at 2.16 Å (4 O), In at 2.20 Å (5 O), In at 2.57 Å (6 O)", "from_the_defect_Å": 2.88, "in_the_perfect_film": "In at 2.06 Å (6 O), In at 2.10 Å (5 O), In at 2.15 Å (6 O)", "moved_from_there_Å": 0.42, "initial-state_shift_in_r²SCAN_eV": 0.3, "of_which_the_change_from_the_perfect_film_eV": 0.51, "shift_with_the_hole_eV": {"r²SCAN": 0.0, "LAK": 0.0, "HSE06": 0.01}}, {"line": "In 3d of atom 22", "is": "the nearest metal to an H on metal", "neighbours": "O at 2.05, 2.15, 2.17 and 2.24 Å; H at 1.92 Å; nearest metal In at 3.11 Å", "from_the_defect_Å": 1.92, "in_the_perfect_film": "O at 2.05, 2.06, 2.16, 2.20 and 2.28 Å; nearest metal In at 3.18 Å", "moved_from_there_Å": 0.25, "initial-state_shift_in_r²SCAN_eV": 0.34, "of_which_the_change_from_the_perfect_film_eV": 0.47, "shift_with_the_hole_eV": {"r²SCAN": 0.06, "LAK": 0.03, "HSE06": 0.11}}, {"line": "In 3d of atom 28", "is": "a metal with a share of the trapped electrons", "neighbours": "O at 2.09, 2.20 and 2.33 Å; nearest metal In at 3.11 Å", "from_the_defect_Å": 2.05, "in_the_perfect_film": "O at 2.01, 2.07, 2.13, 2.14 and 2.31 Å; nearest metal In at 3.14 Å", "moved_from_there_Å": 2.02, "s_electrons_gained_in_r²SCAN": 0.21, "initial-state_shift_in_r²SCAN_eV": 0.32, "of_which_the_change_from_the_perfect_film_eV": 0.69, "shift_with_the_hole_eV": {"r²SCAN": -0.4, "LAK": -0.4, "HSE06": -0.4}}], "other_atoms_within_4_Å": {"columns": "the atom (and its neighbours), its distance from the defect in Å, its initial-state shift in r²SCAN, and the change in that from the perfect film, in eV", "rows": ["In 35 (4 O and 1 H, was 6 O) 2.02 0.26 0.65", "O 108 (In4) 2.48 0.08 0.20", "O 155 (In2Zn, was In3Zn) 2.67 -0.51 -0.29", "O 136 (In3Zn) 2.74 0.49 0.07", "O 113 (In2Zn) 3.09 0.22 0.11", "O 104 (In4) 3.24 0.33 0.21", "O 103 (In2Zn2, was In3Zn2) 3.24 0.09 0.34", "In 6 (5 O, was 6 O) 3.25 -0.13 0.18", "O 73 (In3) 3.32 -0.24 0.16", "O 121 (In2Zn) 3.32 -0.63 -0.18", "In 12 (5 O) 3.33 0.51 0.21", "O 117 (In2Zn) 3.70 -0.23 -0.13", "Zn 61 (4 O) 3.73 -0.09 -0.02", "Zn 58 (4 O) 3.75 -0.41 -0.51", "In 47 (5 O, was 6 O) 3.78 0.56 0.46", "O 79 (In3) 3.88 -0.26 0.16", "O 127 (In3Zn) 3.92 0.02 -0.05", "O 109 (In3) 3.94 -0.42 -0.09"]}, "initial-state_shifts_in_r²SCAN_of_the_cell's_95_O": {"mean_change_from_the_perfect_film_of_the_13_within_4_Å_eV": 0.08, "greatest_eV": {"here": 0.72, "at_the_same_sites_in_the_perfect_film": 0.78}, "number_over_+0.8_eV": {"here": 0, "at_the_same_sites_in_the_perfect_film": 0}}, "rough_addition_to_the_shifts_beside_the_defect_if_it_were_alone,_with_no_background_or_free_carriers,_as_a_point_charge_in_the_film's_calculated_static_permittivity_eV": -0.18, "mean_seconds_for_one_hole_on_16_vCPUs,_with_the_last_two_starting_from_r²SCAN's_orbitals": {"the start in PBEsol": 233, "r²SCAN": 384, "LAK": 491, "HSE06": 2227}, "run_times": ["r²SCAN ground state, with core levels and field gradients, in VASP, 2 runs (168 atoms): 677 to 840 s each on 16 vCPUs (AMD EPYC).", "single points with a core hole in r²SCAN, then LAK, then HSE06, in VASP, 3 runs (168 atoms): 2,951 to 4,064 s each on 16 vCPUs (AMD EPYC, Intel Xeon).", "LAK ground state, with core levels and field gradients, in VASP (168 atoms): 1,161 s on 16 vCPUs (AMD EPYC).", "HSE06 ground state, with core levels and field gradients, in VASP (168 atoms): 2,371 s on 16 vCPUs (AMD EPYC)."]}